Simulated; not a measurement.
{"formula": "Ga2O3", "space_group": "R-3c", "property": "a dopant's or impurity's charge states, levels and formation energy", "of": {"defect": "Y on Ga's site"}, "series": ["Guests on Ga's site in Ga2O3 (R-3c)", "Y on Ga's site in different crystals"], "results": {"r²SCAN": {"method": {"name": "r²SCAN supercell at one k-point, searched from several starting structures in PBEsol, corrected for its size, and set against HSE06's band edges, with the energies of the states that are stable or nearly so from a larger supercell of 190 atoms", "program": "VASP 6.6.1 for the supercells and the alignment of the band edges, and our DFT code for the host's permittivities, gap in HSE06 and competing phases, with our own scripts for the search, the relaxations and the size correction", "known_error": "As it's run here, against 16 measured levels of s and p elements on a site (12 in Si or Ge), this method was 0.09 eV off on average, or 7% of the gap (34% at worst), where guessing mid-gap is 31% off. That passed our mark. It gave no value for 2 more. The tests of the method as it's run here weren't blind: the calculation, and our rules for which values count, were refined after results on those cases had been seen, though nothing was fitted to them. Localised holes have come out as much as 0.8 eV too deep, which for Zn in Ga₂O₃ was 108% of the measured depth. Formation energies were checked only for 8 interstitial 3d metals in Si, and were 0.43 eV (16%) from measured ones on average, and mostly too low.", "formation_energies": "They are VASP's, all lowered by 0.03 eV, which is our DFT code's difference from it on single points at a charge of 0, each with its own elements. That is because VASP's PAW files here are lighter."}, "values": {"host_band_gap_in_HSE06_eV": 4.64, "stable_charges": [1, 0], "transition_levels": [{"charges": "+1/0", "rests_on": "the carrier's orbital in the distorted cell without it, which avoids self-interaction", "above_valence_band_eV": 0.83, "below_conduction_band_eV": 3.81, "kind": "hole localised at the defect"}], "formation_energy_with_fermi_level_at_valence_band_top_eV": {"+2": 1.29, "+1": 1.07, "0": 1.9}, "formation_energy_with_fermi_level_in_mid_gap_eV": 1.9, "growth_for_these_energies": {"favours_the_defect": "most", "chemical_potentials_from_elements_at_0_K_eV": {"Y": -5.18, "Ga": -0.17}, "in_equilibrium_with": ["solid Y₃Ga₅O₁₂ from the Materials Project"]}, "unpaired_electrons": {"+1": 1, "0": 0}, "capture_of_a_carrier": {"charge_before": 1, "captures": "electron", "zero_phonon_line_eV": 3.81, "relaxation_energy_eV": 1.3, "mean_phonon_energy_meV": 54, "huang_rhys_factor": 23.9, "classical_barrier_to_nonradiative_capture_eV": 1.22, "emission_peak_if_radiative_eV": 2.51, "emission_width_at_300_K_eV": 0.71}}, "bader_charges": {"method": "Bader's partition of r²SCAN's density in our DFT code, on VASP's structures and spins, in units of e. They are usually much smaller than formal charges.", "by_the_cell's_charge": {"0": {"guest": 2.22, "atom_that_it_replaces": 2.01, "nearest_neighbours": [{"element": "O", "count": 6, "mean_charge": -1.36, "in_the_perfect_crystal": -1.34}]}}}, "second_code": {"method": "Our DFT code repeated the stable states in r²SCAN as single points on VASP's structures and spins, with its own PAW files and its own energies of the elements. It then searched each for a lower electronic state, with the spin free and the atoms held. The structures, the band edges, any change in a larger supercell and any hydrogen-like estimate are taken from the first calculation, so those aren't checked. For a localised carrier only the closed shell at its structure was repeated, since its energy is taken from that.", "levels_above_valence_band": {"(+1/0)": {"VASP_eV": 0.83, "dft_eV": 0.83, "difference_as_percent_of_the_gap": 0.1}}, "formation_energy_from_the_elements_in_mid_gap": {"VASP_eV": -3.08, "dft_eV": -3.11, "difference_as_percent": -0.9}, "search_by_charge": {"0": "It found no state more than 0.05 eV lower."}}}, "HSE06": {"method": {"name": "HSE06 supercell at one k-point, with the atoms relaxed from where r²SCAN left them after a search in PBEsol, and corrected for its size, with r²SCAN's changes of energy in a larger supercell of 190 atoms", "program": "Our DFT code, after the semilocal runs in VASP 6.6.1, with our own scripts for the search, the relaxations and the size correction", "known_error": "As it's run here, against 18 measured levels of s and p elements on a site (13 in Si or Ge), this method was 0.08 eV off on average, or 9% of the gap (36% at worst), and mostly too high, where guessing mid-gap is 32% off. That passed our mark. The tests of the method as it's run here weren't blind: the calculation, and our rules for which values count, were refined after results on those cases had been seen, though nothing was fitted to them. It usually binds a localised hole less deeply than the study in r²SCAN does."}, "values": {"host_band_gap_eV": 4.64, "stable_charges": null, "transition_levels": null}}, "DD-RSH-CAM": {"method": {"name": "DD-RSH-CAM supercell at one k-point, with the atoms relaxed from where r²SCAN left them after a search in PBEsol, and corrected for its size, with r²SCAN's changes of energy in a larger supercell of 190 atoms", "program": "Our DFT code, after the semilocal runs in VASP 6.6.1, with our own scripts for the search, the relaxations and the size correction", "known_error": "As it's run here, against 16 measured levels of s and p elements on a site (13 in Si or Ge), this method was 0.10 eV off on average, or 10% of the gap (42% at worst), and mostly too high, where guessing mid-gap is 31% off. That passed our mark. It gave no value for 2 more. The tests of the method as it's run here weren't blind: the calculation, and our rules for which values count, were refined after results on those cases had been seen, though nothing was fitted to them. Localised holes have come out over 1 eV too deep, which for Li in MgO is over 150% of the measured depth."}, "values": {"host_band_gap_eV": 5.89, "stable_charges": [1, 0], "further_charges_may_be_stable": true, "transition_levels": [{"charges": "+1/0", "above_valence_band_eV": 1.44, "below_conduction_band_eV": 4.45}], "capture_of_a_carrier": {"charge_before": 1, "captures": "electron", "zero_phonon_line_eV": 4.45, "relaxation_energy_eV": 1.62, "mean_phonon_energy_meV": 53, "huang_rhys_factor": 30.6, "classical_barrier_to_nonradiative_capture_eV": 1.24, "emission_peak_if_radiative_eV": 2.83, "emission_width_at_300_K_eV": 0.78}}}}, "agreement": "The functionals r²SCAN and DD-RSH-CAM agree that this defect can turn positive (a donor level), and that it is stable at a charge of +1 and 0. A level counts here however deep it is, and needn't dope the crystal. Further charges may be stable in DD-RSH-CAM. The defect has no settled list of charges in HSE06. The one level that can be compared is (+1/0): r²SCAN and DD-RSH-CAM put it 18% and 24% of the way up their gaps, and differ by 6% of the gap. Levels that aren't settled in HSE06 are left out of this comparison, and may differ more. These results aren't independent: the hybrids start from r²SCAN's structures and spins, or from each other's, and try no other charge, and r²SCAN takes HSE06's band edges.", "formation_energy_from_the_elements_in_mid_gap": {"about": "The guest comes from its element at 0 K, and any atom that it replaces returns to its own, so no compound limits their chemical potentials. The Fermi level is in the middle of HSE06's gap, and each method has its own lowest charge there. The elements have r²SCAN's structures and magnetic orders in each method, but for weak moments and moves worth under 0.05 eV, and any change that r²SCAN found in a larger supercell is added in each. Unless it's noted otherwise, the r²SCAN and rev-vdW-DF2 values are VASP's, shifted by our DFT code's difference from it on single points in r²SCAN. The HSE06 value comes from the same code and supercells as its levels, with no dispersion forces. The rev-vdW-DF2 value comes from single points in VASP on r²SCAN's structures and spins, at each charge within 0.5 eV of the lowest in r²SCAN. HSE06's and rev-vdW-DF2's formation energies haven't been checked against measurements. HSE06's value rests on elemental Y, and a hybrid is poorly suited to a metal with partly filled d bands.", "r²SCAN": {"program": "VASP, shifted towards our DFT code", "charge": 0, "energy_eV": -3.11}, "HSE06": {"program": "our DFT code", "charge": 0, "energy_eV": -3.18, "by_charge_with_fermi_level_at_valence_band_top_eV": {"0": -3.18}}, "rev-vdW-DF2": {"program": "VASP, shifted towards our DFT code", "charge": 0, "energy_eV": -2.95}, "agreement": {"on_the_sign": "they agree", "spread_eV": 0.23, "spread_as_percent_of_the_mean_size": 7}}, "explaining_quantities": {"about": "These are for the first supercell, and the charges that came out stable, except those whose energy is only an estimate. Each functional relaxes from the last one's structure, and stops once it's predicted to gain under 8 meV more (16 in r²SCAN, after its first step), so distances may be a few hundredths of an Å off its own minimum, or still the last one's. One k-point can split bonds that should be equal, by as much as 6% for a soft centre in a narrow gap, and so a splitting of that size doesn't show a real distortion. A guest's move off its site may be false too. Orbitals are Kohn–Sham ones at the supercell's one k-point, which misses the band edges, and count from that functional's own valence-band top with no correction for the cell's charge, so they aren't transition levels. The nearest atoms needn't all be bonded.", "host_band_edges_on_r²SCAN's_structure_with_the_mean_potentials_aligned": {"r²SCAN": {"valence_band_top_eV": 0.0, "conduction_band_bottom_eV": 3.54}, "HSE06": {"valence_band_top_eV": -0.8, "conduction_band_bottom_eV": 3.83}}, "host_static_permittivity_in_r²SCAN_principal_values": [12.3, 12.3, 18.1], "r²SCAN": {"moments_and_shares": "within VASP's atomic spheres", "nearest_atoms_of_the_replaced_atom_Å": {"O": [1.93, 1.93, 1.93, 2.07, 2.07, 2.07]}, "by_charge": {"+1": {"nearest_atoms_Å": {"O": [2.11, 2.11, 2.18, 2.29, 2.3, 2.34]}, "guest_off_its_site_Å": 0.27, "largest_move_of_a_host_atom_Å": 0.44, "percent_of_the_trapped_carrier_on_the_guest": 3}, "0": {"nearest_atoms_Å": {"O": [2.12, 2.12, 2.12, 2.3, 2.3, 2.3]}, "guest_off_its_site_Å": 0.2, "largest_move_of_a_host_atom_Å": 0.28, "the_cell's_moment_μB": 0, "highest_filled_orbital": {"eV": 0.02, "percent_on_the_guest": 4}, "lowest_empty_orbital": {"eV": 4.82, "percent_on_the_guest": 0}}}}, "HSE06": {"moments_and_shares": "Hirshfeld's and Voronoi's, in our DFT code", "nearest_atoms_of_the_replaced_atom_Å": {"O": [1.93, 1.93, 1.93, 2.07, 2.07, 2.07]}, "by_charge": {"+2": {"is_settled": false, "nearest_atoms_Å": {"O": [2.05, 2.12, 2.13, 2.25, 2.31, 2.41]}, "guest_off_its_site_Å": 0.4, "largest_move_of_a_host_atom_Å": 0.99, "the_cell's_moment_μB": 0, "highest_filled_orbital": {"eV": -0.02, "percent_on_the_guest": 1}, "lowest_empty_orbital": {"eV": 5.43, "percent_on_the_guest": 2}}, "0": {"is_settled": false, "nearest_atoms_Å": {"O": [2.1, 2.1, 2.11, 2.29, 2.29, 2.29]}, "guest_off_its_site_Å": 0.19, "largest_move_of_a_host_atom_Å": 0.26, "the_cell's_moment_μB": 0, "highest_filled_orbital": {"eV": -0.03, "percent_on_the_guest": 1}, "lowest_empty_orbital": {"eV": 5.94, "percent_on_the_guest": 0}}}}, "DD-RSH-CAM": {"moments_and_shares": "Hirshfeld's and Voronoi's, in our DFT code", "nearest_atoms_of_the_replaced_atom_Å": {"O": [1.93, 1.93, 1.93, 2.07, 2.07, 2.07]}, "by_charge": {"+2": {"is_settled": false, "nearest_atoms_Å": {"O": [2.05, 2.12, 2.14, 2.22, 2.31, 2.41]}, "guest_off_its_site_Å": 0.39, "largest_move_of_a_host_atom_Å": 0.98, "the_cell's_moment_μB": 0, "highest_filled_orbital": {"eV": -0.06, "percent_on_the_guest": 1}, "lowest_empty_orbital": {"eV": 6.88, "percent_on_the_guest": 1}}, "+1": {"nearest_atoms_Å": {"O": [2.11, 2.12, 2.18, 2.28, 2.29, 2.33]}, "guest_off_its_site_Å": 0.24, "largest_move_of_a_host_atom_Å": 0.41, "the_cell's_moment_μB": 1, "moment_on_the_guest_μB": 0.0, "highest_filled_orbital": {"eV": -0.07, "percent_on_the_guest": 1}, "lowest_empty_orbital": {"eV": 4.03, "percent_on_the_guest": 1}}, "0": {"nearest_atoms_Å": {"O": [2.11, 2.11, 2.11, 2.28, 2.28, 2.28]}, "guest_off_its_site_Å": 0.18, "largest_move_of_a_host_atom_Å": 0.26, "the_cell's_moment_μB": 0, "highest_filled_orbital": {"eV": -0.05, "percent_on_the_guest": 1}, "lowest_empty_orbital": {"eV": 7.26, "percent_on_the_guest": 0}}}}}, "structure": {"host": {"relaxed_in": "r²SCAN", "relaxed_by": "our DFT code", "cell": {"a": 4.986, "c": 13.444}, "sites": [["Ga", "12c", 0, 0, 0.1446], ["O", "18e", 0.3036, 0, 0.25]], "starting_structure": "a measured one from the Crystallography Open Database"}, "defect_in_r²SCAN": {"supercell_vectors_Å": [[-4.986, -8.635, 0.0], [-9.971, 0.0, 0.0], [-4.986, -2.878, -8.962]], "the_16_nearest_atoms_from_the_guest_by_charge_Å": {"+1": [["O", -2.03, 0.06, -0.58], ["O", 0.83, -1.85, -0.6], ["O", 1.24, 1.69, -0.62], ["O", 1.52, -0.03, 1.72], ["O", -0.85, 1.28, 1.71], ["O", -0.8, -1.42, 1.69], ["Ga", 2.49, 1.41, 0.95], ["Ga", -0.05, -0.06, 3.05], ["Ga", -2.59, 1.37, 0.88], ["Ga", -0.03, -2.98, 0.85], ["O", -0.75, 1.44, -2.7], ["O", 1.62, -0.25, -2.75], ["O", -1.74, 2.66, -0.56], ["O", 3.18, 0.08, -0.58], ["Ga", -0.03, 2.9, -1.44], ["Ga", 2.51, -1.56, -1.41]], "0": [["O", 0.9, -1.8, -0.66], ["O", -2.01, 0.13, -0.66], ["O", 1.11, 1.68, -0.66], ["O", -0.75, -1.38, 1.68], ["O", 1.58, 0.05, 1.68], ["O", -0.83, 1.35, 1.67], ["Ga", 0.0, 0.01, 3.01], ["Ga", 0.02, -2.93, 0.81], ["Ga", 2.53, 1.49, 0.81], ["Ga", -2.55, 1.46, 0.81], ["O", -1.5, -2.85, -0.62], ["O", 3.23, 0.14, -0.62], ["O", -0.96, -1.42, -2.81], ["O", -1.72, 2.74, -0.62], ["O", 1.72, -0.12, -2.82], ["O", -0.75, 1.55, -2.81]]}}}, "notes": {"on all the methods": ["Charges from +2 to −2 were calculated, in a supercell of 80 atoms whose images lie 10.0 Å apart. There, at one mean-value k-point, away from Γ, VASP relaxed 43 defect structures with PBEsol, and then, with r²SCAN, the best at each charge that the defect held. A relaxation stops, often at its first step in the second functional, once it is predicted to gain under 4 meV more in the first or 8 meV in the second (16 after its first step), and that gain is counted. One that runs out of steps may have up to 50 meV left. The size correction (after Kumagai and Oba) uses a static permittivity of 12.3 to 18.1 by axis. Of the structures in PBEsol, 16 began from random distortions, at charges of +2 and 0, and nine of these came to no usable end. Where PBEsol left other forms near the best there, the lowest few were relaxed in r²SCAN too. Last, one in PBEsol began from the best structure of a nearby charge. That stage found no clearly lower state that is counted.", "An electron that might trap itself beside it wasn't sought.", "Only the nearest neighbours are listed, so longer bonds may be left out.", "Every value leaves out spin–orbit coupling, which in r²SCAN hardly changes the host's gap.", "The host was relaxed with its symmetry kept. On a coarser k-mesh that both codes took, VASP's gap with the supercell's PAW files differs from our DFT code's in HSE06 by −0.019 eV (−0.4%), and in DD-RSH-CAM by −0.041 eV (−0.7%). The conduction-band bottom is set by our DFT code's gap, so depths below it from VASP's cells would change by as much against VASP's own.", "DD-RSH-CAM's share of exact exchange comes from the electronic permittivity in r²SCAN, and wasn't made self-consistent. Fitted to the screening in the random-phase approximation on r²SCAN's bands, its inverse range is 1.53 Å⁻¹.", "The search can still miss a lower structure. In 91 settled defects of a random sample, twelve further random starting structures at each charge that they held lowered the least energy at some Fermi level by over 0.1 eV in 11, in r²SCAN's first supercell. The median of those falls was 0.4 eV (17% of the gap), and the largest 1.9 eV. Counting unstable charges too, 27 of 424 states fell by over 0.1 eV. This record's values include no such further random structures.", "To scale any error here, 0.1 eV is 2.2% of this crystal's gap in HSE06. The tests and other runs of ours that the methods' notes cite mostly used earlier builds of the programs."], "on r²SCAN": ["Aligned by the mean electrostatic potential, HSE06's valence-band top lies 0.80 eV below r²SCAN's, and its conduction-band bottom 0.29 eV above r²SCAN's, whose gap is 3.54 eV with the supercell's settings. Unless it is said below, a deep level stays put while those edges move, so its depth changes by that edge's shift.", "With r²SCAN, VASP also relaxed the states that are stable or nearly so in a larger supercell, of 190 atoms whose images lie 13.3 Å apart, and corrected them likewise. That changed their energies by +0.10 eV at +2, +0.05 eV at +1 with the hole trapped and −0.06 eV at 0. The results include those changes, while the structures are the first cell's. Any other charge takes the change of the nearest one that was repeated without a trapped carrier. Counting from the valence-band top, the first cell alone gave (+1/0) at 0.93 eV. A still larger cell might move (+1/0) by up to as much again, either way.", "At the level (+1/0) the hole is localised on a single O (one with 4 Ga neighbours). Its energy is taken from the orbital that it empties, in the distorted cell with that orbital filled, since r²SCAN would spread it out, and moves with the valence-band top from r²SCAN to HSE06.", "At a charge of 0, it has 6 O at 2.12 to 2.30 Å, where Ga had 6 O at 1.93 to 2.07 Å. At a charge of +1 the defect has the localised hole. 63% of its orbital is on one O, with 20% in all on two more O nearby. The first O's 4 bonds to Ga, of 1.89 to 2.10 Å, lengthen by between 0.02 and 0.38 Å. The O moves 0.23 Å relative to those neighbours.", "At a charge of +2 it or the atoms near it can rearrange, but the best such structure that was found misses being stable by 0.22 eV where it comes nearest: it has 6 O at 2.05 to 2.41 Å, where Ga had 6 O at 1.93 to 2.07 Å, and lies 0.4 Å off the site, and one O atom has moved 1.0 Å off its site, and two O have formed a bond of 1.51 Å.", "At a charge of +1 the defect can capture an electron from the conduction-band bottom, which frees 3.81 eV. The atoms then move, by 2.9 amu^½ Å in mass-weighted distance, and give 1.30 eV to phonons, so the emission peaks at 2.51 eV. That relaxation includes its change of −0.04 eV from the first supercell to the larger one in r²SCAN, since that cell changed the two charges' energies unequally. Of the first supercell's 1.34 eV, 0.37 eV is the correction for the cell's size, mostly for the ions' polarisation beyond it. The motion and its forces are only those within the cell. By the forces that set off that motion, the phonons' mean energy is 54 meV, and so the Huang–Rhys factor is 24. That makes the band 0.62 eV wide at half its height in the cold, and 0.71 eV at 300 K. The two states' parabolas cross 1.2 eV up, which is the classical barrier to capture without light. Any error in HSE06's gap passes into these energies. Stiff modes rule the phonons' mean energy, so the Huang–Rhys factor is a lower bound. In our tests of an earlier version of this method in GaN, emission peaks were 0.15 to 0.9 eV too low, or 4 to 26% of its gap.", "By this method a hole also traps itself in the perfect crystal, by 0.56 eV, so no more than the rest of its depth binds it to the defect.", "O₂ is taken as no richer than at 1000 K and 1 bar, and all else is at 0 K.", "Where Y has a partly filled d shell, its levels are less sure, since r²SCAN misplaces such a shell. HSE06 often makes so wide a gap too narrow, by a few tenths of an eV or, in the widest, by over 2 eV, so levels may lie further from one edge or both than is given, and one just inside the true gap may be missed. The edges' error also passes into the formation energies of charged states, and of those with a shallow or localised carrier.", "The chemical potentials rest on energies at 0 K in r²SCAN, by our DFT code, of the elements, the host and any competing phases, each relaxed within its symmetry and searched for lower magnetic states in small cells. Those phases were picked from lists of known and predicted crystals by earlier calculations and learned potentials' estimates, so one may have been missed. Unmeasured cells that seem to be only the host with a little of the guest weren't counted.", "The formation energy depends only on the difference between the two chemical potentials, and other pairs may give the same."], "on HSE06": ["Our DFT code then relaxed the perfect cell and three of the defect's structures in HSE06, on the same lattice. The perfect cell's atoms hardly moved. The valence-band top and the gap of 4.64 eV are HSE06's by our DFT code for the crystal's own cell, whose atoms were relaxed likewise, but on a k-mesh and with its symmetry kept. That hardly changed the gap.", "At a charge of +2, some of the holes are in a bond between the host's own O atoms. In HSE06 the lowest such bond that we found in the perfect crystal, calculated likewise, has its own level (+2/0) 0.39 eV above the valence-band top. The defect's state in HSE06 lies about as low as it would with such holes in such bonds far away, so they are taken as the host's, and that method counts no charge from +2 up. Whether a charge more positive than 0 is stable isn't known.", "At each structure's end our DFT code searched for a lower electronic state, with the net spin free. The atoms were held in that search, so it can miss a state that is lower only once they have moved. For the states that count it found none more than 0.03 eV lower.", "With r²SCAN, VASP also relaxed the states that are stable or nearly so in a larger supercell, of 190 atoms whose images lie 13.3 Å apart, and corrected them likewise. That changed their energies by +0.10 eV at +2, +0.05 eV at +1 and −0.06 eV at 0. HSE06 wasn't run in that cell, and its energies at those charges are given the same changes. A still larger cell might move a level by up to as much again, either way. Any other charge takes the change of the nearest one that was repeated without a trapped carrier. Where its own hole is spread and not trapped, that state takes the change of the one without it.", "As the Fermi level rises through the gap, the defect's charge seems to go from +2 to 0. (+2/0) isn't settled, and came out 0.40 eV above the valence-band top and 4.23 eV below the conduction-band bottom. It takes more than one electron at once, but there the charge +1 lies 0.00 eV higher, so near that a negative U isn't shown. No negative state was found to be stable in the gap.", "Counting from the valence-band top, the study from r²SCAN's energies, in the same gap, has (+1/0) at 0.83 eV. That study's energy at a charge of +1 isn't plain r²SCAN's, whose self-interaction tends to spread a carrier. The trapped hole's energy is taken from its orbital, as calculated in the same structure without that carrier.", "At a charge of 0, it has 6 O at 2.10 to 2.29 Å, where Ga had 6 O at 1.93 to 2.07 Å. At a charge of +2, it has 6 O at 2.05 to 2.41 Å, where Ga had 6 O at 1.93 to 2.07 Å, and lies 0.4 Å off the site, and one O atom has moved 1.0 Å off its site, and two O have formed a bond of 1.45 Å.", "The defect's own relaxation in HSE06 gained 0.07 eV at +2, 0.02 eV at +1 and 0.02 eV at 0. With self-interaction taken out, the study in r²SCAN traps a hole 0.83 eV from the valence-band top, at a charge of +1. Methods can differ by half an eV or more on such a carrier, even on one structure.", "The following capture's numbers are only for information, and aren't settled, since one of its two states isn't counted as stable. At a charge of +2 the defect can capture an electron from the conduction-band bottom, which frees 4.23 eV. The atoms then move, by 8.0 amu^½ Å in mass-weighted distance, and give 4.77 eV to phonons, which is more than that, so it gives off no light. Of that relaxation, 0.32 eV is the correction for the cell's size, mostly for the ions' polarisation beyond it. The motion and its forces are only those within the cell. By the forces that set off that motion, the phonons' mean energy is 40 meV, and so the Huang–Rhys factor is 120. The two states' parabolas cross 0.02 eV up, which is the classical barrier to capture without light. Any error in HSE06's gap passes into these energies. This capture is at the level (+2/+1), 0.41 eV above the valence-band top and 4.23 eV below the conduction-band bottom. That isn't among the levels above, since the state at a charge of +1 misses being stable by 0.00 eV where it comes nearest. In that state, with one unpaired electron and 69% of the atoms' spin on one O, it has 6 O at 2.10 to 2.33 Å, where Ga had 6 O at 1.93 to 2.07 Å.", "HSE06 often makes so wide a gap too narrow, by a few tenths of an eV or, in the widest, by over 2 eV, so levels may lie further from one edge or both than is given, and one just inside the true gap may be missed.", "This Y has no valence electron left to give once the defect's charge is 0, so at +2 the further holes are on the host's atoms."], "on DD-RSH-CAM": ["Our DFT code then relaxed the perfect cell and three of the defect's structures in DD-RSH-CAM, on the same lattice. The perfect cell's atoms moved by up to 0.01 Å, which gained 0.00 eV, and the defect's structures were given the same moves beforehand. The valence-band top and the gap of 5.89 eV are DD-RSH-CAM's by our DFT code for the crystal's own cell, whose atoms were relaxed likewise, but on a k-mesh and with its symmetry kept. That hardly changed the gap. DD-RSH-CAM's share of exact exchange falls from 100% at short range to 25% at long range, which is the inverse of the crystal's electronic permittivity, and is half way between at 0.3 Å.", "At a charge of +2, some of the holes are in a bond between the host's own O atoms. In DD-RSH-CAM the lowest such bond that we found in the perfect crystal, calculated likewise, has its own level (+2/0) 1.29 eV above the valence-band top. The defect's state in DD-RSH-CAM lies 0.07 eV higher than it would with such holes in such bonds far away, so they are taken as the host's, and that method counts no charge from +2 up. Whether a charge more positive than +1 is stable isn't known.", "At each structure's end our DFT code searched for a lower electronic state, with the net spin free. The atoms were held in that search, so it can miss a state that is lower only once they have moved. For the states that count it found none more than 0.03 eV lower.", "With r²SCAN, VASP also relaxed the states that are stable or nearly so in a larger supercell, of 190 atoms whose images lie 13.3 Å apart, and corrected them likewise. That changed their energies by +0.10 eV at +2, +0.05 eV at +1 and −0.06 eV at 0. DD-RSH-CAM wasn't run in that cell, and its energies at those charges are given the same changes. A still larger cell might move a level by up to as much again, either way. Any other charge takes the change of the nearest one that was repeated without a trapped carrier. Where its own hole is spread and not trapped, that state takes the change of the one without it.", "As the Fermi level rises through the gap, the defect's charge seems to go from +2 to +1, then 0. (+2/+1) isn't settled, and came out 1.07 eV above the valence-band top and 4.83 eV below the conduction-band bottom. (+1/0) lies 1.44 eV above the valence-band top and 4.45 eV below the conduction-band bottom. No negative state was found to be stable in the gap.", "Counting from the valence-band top, the study from r²SCAN's energies, in HSE06's gap of 4.6 eV, has (+1/0) at 0.83 eV. That puts (+1/0) 3.81 eV below HSE06's conduction-band bottom. That study's energy at a charge of +1 isn't plain r²SCAN's, whose self-interaction tends to spread a carrier. The trapped hole's energy is taken from its orbital, as calculated in the same structure without that carrier.", "At a charge of 0, it has 6 O at 2.11 to 2.28 Å, where Ga had 6 O at 1.93 to 2.07 Å. At a charge of +1, with one unpaired electron and 81% of the atoms' spin on one O, it has 6 O at 2.11 to 2.33 Å, where Ga had 6 O at 1.93 to 2.07 Å. At a charge of +2, it has 6 O at 2.05 to 2.41 Å, where Ga had 6 O at 1.93 to 2.07 Å, and lies 0.4 Å off the site, and one O atom has moved 1.0 Å off its site, and two O have formed a bond of 1.44 Å.", "The defect's own relaxation in DD-RSH-CAM gained 0.12 eV at +2, 0.07 eV at +1 and 0.03 eV at 0. With self-interaction taken out, the study in r²SCAN traps a hole 0.83 eV from the valence-band top, at a charge of +1. Methods can differ by half an eV or more on such a carrier, even on one structure.", "At a charge of +1 the defect can capture an electron from the conduction-band bottom, which frees 4.45 eV. The atoms then move, by 3.2 amu^½ Å in mass-weighted distance, and give 1.62 eV to phonons, so the emission peaks at 2.83 eV. Of that relaxation, 0.33 eV is the correction for the cell's size, mostly for the ions' polarisation beyond it. The motion and its forces are only those within the cell. By the forces that set off that motion, the phonons' mean energy is 53 meV, and so the Huang–Rhys factor is 31. That makes the band 0.69 eV wide at half its height in the cold, and 0.78 eV at 300 K. The two states' parabolas cross 1.2 eV up, which is the classical barrier to capture without light. Any error in DD-RSH-CAM's gap passes into these energies. Stiff modes rule the phonons' mean energy, so the Huang–Rhys factor is a lower bound. This hybrid's light, as it's calculated here, wasn't checked against measurement.", "In our tests on oxides of Zn, Cd or main-group metals, DD-RSH-CAM's gap was usually wider than the measured one, in nine of them by 0.7 eV on average. So this gap may be too wide, and levels may lie nearer one edge or both than is given.", "The search can miss holes that are trapped on separate anions, and the hybrid was given a further start for them only where its notes say so, on one choice of atoms. So a state with several holes may lie lower than any here, by some tenths of an eV or more, which would move or add levels on the valence band's side.", "This Y has no valence electron left to give once the defect's charge is 0, so at +2 the further holes are on the host's atoms."]}, "run_times": ["HSE06 single point, with a search for lower states, in our DFT code, 2 runs (80 atoms): 212 to 350 s each on 8 vCPUs (AMD EPYC).", "HSE06 relaxation, with a search for lower states, in our DFT code, 5 runs (80 atoms): 111 to 1,885 s each on 8 vCPUs (AMD EPYC, Intel Xeon).", "HSE06 band edges of the host in our DFT code (10 atoms): 11 s on 16 vCPUs (AMD EPYC).", "HSE06 relaxation of the host's own cell in our DFT code (10 atoms): 19 s on 8 vCPUs (AMD EPYC).", "DD-RSH-CAM single point, with a search for lower states, in our DFT code, 2 runs (80 atoms): 187 to 341 s each on 8 vCPUs (AMD EPYC).", "DD-RSH-CAM relaxation, with a search for lower states, in our DFT code, 4 runs (80 atoms): 235 to 3,232 s each on 8 vCPUs (AMD EPYC, Intel Xeon).", "DD-RSH-CAM band edges of the host in our DFT code (10 atoms): 16 s on 16 vCPUs (AMD EPYC).", "DD-RSH-CAM relaxation of the host's own cell in our DFT code (10 atoms): 51 s on 8 vCPUs (AMD EPYC).", "DD-RSH-CAM band edges of the host in our DFT code (10 atoms): 34 s on 8 vCPUs (AMD EPYC).", "HSE06 single point of a reference in our DFT code, 2 runs (2 to 4 atoms): 32 to 37 s each on 8 vCPUs (AMD EPYC).", "r²SCAN single point, with a search for lower states, in our DFT code, 3 runs (80 atoms): 33 to 39 s each on 8 vCPUs (AMD EPYC).", "r²SCAN single point of a reference in our DFT code, 2 runs (2 to 4 atoms): 4 to 11 s each on 8 vCPUs (AMD EPYC, Intel Xeon)."]}